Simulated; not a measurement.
{"material": "amorphous Ti₀.₉Ta₀.₁O₁.₇₆N₀.₂ on GaN", "family": "amorphous insulators on GaN and silicon carbide", "design": {"channel": "GaN", "host": "Ti", "guest": "Ta", "share": 0.1, "nitrogen": 0.1}, "what": "one cell of amorphous Ti₀.₉Ta₀.₁O₁.₇₆N₀.₂", "formula": "Ta4Ti32N8O62", "method": "Quenched from the melt with the learned potential PET-MAD, which also gave the vibrations, and relaxed with its cell in r²SCAN (our DFT code). The gap with vibrations is from one snapshot, so its difference from the gap at rest is noisy. A gap is at Γ. It passes over one filled level for every 20 anions, and up to as many empty ones that are spread over fewer than ten atoms. The number of empty levels that are passed over is 0 in r²SCAN, 0 in HSE06, and in dielectric-dependent PBE0 0 at rest and 3 in the snapshot. So those four gaps may not all end on the same level. With no empty level passed over in each, and the same filled ones, the gaps would be 2.90, 3.95, 4.19 and 3.75 eV. Our DFT code is version 0.2.0, and VASP is version 6.6.1, in our patched build r10. PET-MAD gives forces in two ways, as the gradient of its energy and by a quicker direct prediction, which needn't agree with it. This cell was quenched with the gradient, and the glasses in the method's own check against measurements with the direct forces. The optical permittivity is from r²SCAN in VASP.", "check_against_measurements": {"summary": "Barriers for holes were compared with 18 photoemission values from three groups, mostly of simple oxides on GaN. A change of insulator within one group's values was 0.63 eV off, against 1.03 eV for predicting no change, but among the metal oxides alone it was hardly better than predicting no change. Barriers for electrons failed the same check (1.6 eV off, no better than no change), and oxynitrides, the interface's own dipole and the other properties are unchecked.", "properties": {"barrier for holes": {"bar": "missed, with an error in a change of 0.63 eV, where 0.5 was allowed and predicting no change gives 1.03", "least_change_taken_as_resolved": "0.65 eV"}}, "failed": {"barrier for electrons": "an error in a change of 1.63 eV, against a bar of 0.50 and 1.60 for predicting no change"}}, "known_limit": "Against 12 measured cases on GaN and SiC, ten of this method's conduction edges were within about 0.8 eV, as often high as low. MgO's was about 3 eV too low, and that of an oxide of Al and Ti 1.5 eV too high. So a change in the barrier for electrons between insulators was no better than predicting none.", "caveats": ["By our own rule, a cell is partly crystallised if its cations' strongest Bragg peak is over half a perfect crystal's. Glassy ones have 0.15 to 0.4 of it, and some lie between.", "The hybrid's gaps of these glasses can miss those of real films by about 2 eV either way. Silica's is 9.9 eV against a measured 8.9 (Afanas'ev and Stesmans, 2000), and MgO's barriers on GaN are 2.3 eV for holes and 0.1 for electrons, against a measured 1.2 and 2.8 (Supardan and colleagues, 2019)."], "quench_ps": 13.8, "partly_crystallised": false, "density_g_cm3": 4.042, "optical_permittivity_zz": 5.237, "gap_ev": {"r2scan": 2.905, "hse06": 3.948, "dielectric_dependent_pbe0": 4.191, "dielectric_dependent_pbe0_with_vibrations": 4.157}, "cations": {"Ta": {"anions_around": 6.25, "median_bond_angstrom": 2.04}, "Ti": {"anions_around": 5.375, "median_bond_angstrom": 1.937}}, "largest_force_left_ev_angstrom": 0.02, "structure_from_learned_potential": {"lattice_angstrom": [[11.119, 0.0, 0.0], [0.0, 11.119, 0.0], [0.0, 0.0, 11.119]], "sites_fractional": [["O", 0.1605, 0.0445, 0.3708], ["O", 0.8073, 0.8408, 0.9026], ["O", 0.9247, 0.1959, 0.3383], ["O", 0.0422, 0.5953, 0.7707], ["N", 0.1154, 0.4172, 0.9428], ["O", 0.381, 0.3434, 0.8039], ["Ti", 0.0803, 0.6583, 0.2736], ["Ti", 0.178, 0.6818, 0.7384], ["Ti", 0.8212, 0.1413, 0.1874], ["O", 0.1228, 0.3382, 0.219], ["Ti", 0.9548, 0.477, 0.8724], ["O", 0.1724, 0.401, 0.6833], ["N", 0.0541, 0.3981, 0.4772], ["Ti", 0.8772, 0.7467, 0.0084], ["Ti", 0.8664, 0.9069, 0.3085], ["O", 0.8493, 0.3298, 0.1903], ["Ti", 0.6184, 0.7852, 0.4992], ["O", 0.4229, 0.7994, 0.8907], ["O", 0.1301, 0.7151, 0.1288], ["O", 0.9186, 0.9557, 0.4656], ["Ti", 0.9281, 0.0494, 0.6246], ["Ti", 0.5222, 0.2911, 0.7442], ["Ti", 0.1001, 0.9236, 0.4492], ["O", 0.5697, 0.9372, 0.5578], ["N", 0.278, 0.2529, 0.4778], ["N", 0.6264, 0.4368, 0.1089], ["Ti", 0.5736, 0.0189, 0.1246], ["O", 0.56, 0.4224, 0.355], ["O", 0.2599, 0.6217, 0.8831], ["N", 0.9665, 0.5304, 0.245], ["Ta", 0.9921, 0.3715, 0.3157], ["O", 0.4355, 0.0332, 0.1965], ["O", 0.4791, 0.0474, 0.9819], ["O", 0.6062, 0.8583, 0.1149], ["Ti", 0.7468, 0.6459, 0.6744], ["O", 0.8117, 0.0258, 0.7572], ["Ti", 0.442, 0.9557, 0.8403], ["N", 0.0336, 0.8165, 0.3176], ["O", 0.7602, 0.1021, 0.5607], ["Ta", 0.3071, 0.6516, 0.4914], ["O", 0.7334, 0.6401, 0.0502], ["O", 0.8476, 0.0963, 0.025], ["O", 0.0881, 0.9841, 0.6089], ["Ti", 0.1402, 0.2775, 0.5747], ["Ti", 0.5763, 0.2982, 0.2199], ["Ti", 0.0137, 0.5043, 0.6158], ["Ta", 0.6685, 0.5095, 0.9211], ["O", 0.4564, 0.2312, 0.3354], ["O", 0.2686, 0.1784, 0.1897], ["O", 0.8086, 0.3842, 0.4577], ["Ti", 0.0781, 0.8887, 0.153], ["O", 0.9944, 0.8795, 0.0084], ["Ti", 0.2477, 0.3309, 0.1084], ["Ti", 0.1749, 0.9994, 0.7678], ["O", 0.9571, 0.0066, 0.2106], ["O", 0.348, 0.6693, 0.6806], ["O", 0.6447, 0.6106, 0.5386], ["O", 0.4877, 0.5483, 0.9559], ["N", 0.7342, 0.5722, 0.284], ["O", 0.2609, 0.2267, 0.9789], ["O", 0.7009, 0.8083, 0.3554], ["O", 0.419, 0.3466, 0.1475], ["Ti", 0.8019, 0.2188, 0.4485], ["Ti", 0.656, 0.0151, 0.6841], ["O", 0.8782, 0.5919, 0.5859], ["O", 0.2158, 0.9579, 0.1195], ["O", 0.825, 0.4334, 0.9796], ["O", 0.2777, 0.5075, 0.104], ["O", 0.7344, 0.7984, 0.6334], ["O", 0.7381, 0.0115, 0.2467], ["Ti", 0.6917, 0.4975, 0.421], ["Ti", 0.3087, 0.1382, 0.3536], ["O", 0.2747, 0.0102, 0.9008], ["O", 0.5943, 0.9167, 0.7971], ["O", 0.3896, 0.0193, 0.4299], ["O", 0.6369, 0.3706, 0.831], ["O", 0.8416, 0.7892, 0.1718], ["O", 0.6932, 0.2202, 0.3323], ["Ti", 0.8911, 0.9901, 0.9098], ["O", 0.5117, 0.647, 0.1964], ["O", 0.5938, 0.6175, 0.7825], ["Ti", 0.1592, 0.5714, 0.0038], ["O", 0.2381, 0.8334, 0.4984], ["Ti", 0.2194, 0.3151, 0.824], ["O", 0.2251, 0.63, 0.3445], ["O", 0.8037, 0.5846, 0.8265], ["O", 0.9413, 0.4004, 0.731], ["O", 0.0217, 0.0408, 0.8192], ["O", 0.3509, 0.9626, 0.6936], ["Ti", 0.3924, 0.9068, 0.5368], ["Ti", 0.4296, 0.3439, 0.4601], ["Ti", 0.8111, 0.4832, 0.1522], ["Ti", 0.4679, 0.51, 0.1155], ["O", 0.1503, 0.8318, 0.7759], ["Ta", 0.6669, 0.7216, 0.2014], ["O", 0.3704, 0.4975, 0.4856], ["O", 0.9852, 0.6185, 0.9865], ["O", 0.6446, 0.1781, 0.1219], ["O", 0.5319, 0.3268, 0.5869], ["O", 0.189, 0.182, 0.7303], ["O", 0.9787, 0.1924, 0.5818], ["Ti", 0.3188, 0.0733, 0.0627], ["O", 0.1469, 0.6276, 0.5765], ["Ti", 0.4321, 0.6558, 0.8265], ["N", 0.455, 0.7529, 0.4749], ["O", 0.5486, 0.1297, 0.7412]]}, "structure_after_r2scan": {"lattice_angstrom": [[10.924, -0.032, 0.112], [-0.032, 11.403, -0.243], [0.112, -0.243, 11.086]], "sites_fractional": [["O", 0.1702, 0.0348, 0.3747], ["O", 0.7946, 0.8419, 0.9006], ["O", 0.9167, 0.1986, 0.3249], ["O", 0.0437, 0.5972, 0.7912], ["N", 0.105, 0.4122, 0.9327], ["O", 0.3776, 0.3437, 0.8012], ["Ti", 0.0972, 0.6617, 0.2703], ["Ti", 0.1777, 0.6855, 0.7488], ["Ti", 0.8031, 0.1437, 0.1878], ["O", 0.1117, 0.3316, 0.2173], ["Ti", 0.9462, 0.4727, 0.8716], ["O", 0.1681, 0.3958, 0.6857], ["N", 0.0583, 0.4004, 0.4804], ["Ti", 0.8613, 0.736, 0.9913], ["Ti", 0.8725, 0.8998, 0.2961], ["O", 0.8471, 0.3555, 0.1924], ["Ti", 0.6294, 0.7831, 0.5063], ["O", 0.4293, 0.7993, 0.8942], ["O", 0.1404, 0.7112, 0.1208], ["O", 0.9176, 0.9591, 0.4548], ["Ti", 0.9226, 0.0531, 0.6008], ["Ti", 0.5217, 0.2963, 0.7349], ["Ti", 0.1061, 0.9192, 0.4489], ["O", 0.5829, 0.9346, 0.5622], ["N", 0.2797, 0.2528, 0.4734], ["N", 0.609, 0.4324, 0.094], ["Ti", 0.5679, 0.0146, 0.1389], ["O", 0.5637, 0.4252, 0.3498], ["O", 0.2596, 0.623, 0.8885], ["N", 0.9822, 0.5352, 0.2576], ["Ta", 0.9857, 0.3786, 0.321], ["O", 0.4254, 0.0313, 0.2102], ["O", 0.4798, 0.0379, 0.9948], ["O", 0.5923, 0.8559, 0.1301], ["Ti", 0.7509, 0.6438, 0.6799], ["O", 0.829, 0.0241, 0.7466], ["Ti", 0.4432, 0.9487, 0.8459], ["N", 0.0358, 0.8128, 0.3133], ["O", 0.755, 0.1137, 0.5564], ["Ta", 0.314, 0.6525, 0.4982], ["O", 0.7166, 0.6416, 0.0497], ["O", 0.8394, 0.0846, 0.0256], ["O", 0.078, 0.9826, 0.6139], ["Ti", 0.1382, 0.277, 0.5709], ["Ti", 0.5739, 0.311, 0.2109], ["Ti", 0.0223, 0.5041, 0.6197], ["Ta", 0.6608, 0.5084, 0.9248], ["O", 0.4598, 0.2333, 0.3309], ["O", 0.267, 0.1768, 0.191], ["O", 0.816, 0.3898, 0.4466], ["Ti", 0.0801, 0.8748, 0.1378], ["O", 0.9912, 0.8539, 0.9965], ["Ti", 0.2442, 0.3246, 0.1149], ["Ti", 0.1718, 0.0019, 0.7697], ["O", 0.9639, 0.9902, 0.2007], ["O", 0.3503, 0.6703, 0.6866], ["O", 0.6546, 0.6094, 0.535], ["O", 0.4794, 0.5524, 0.9583], ["N", 0.7406, 0.5786, 0.2759], ["O", 0.2583, 0.2283, 0.9796], ["O", 0.7048, 0.8082, 0.357], ["O", 0.4088, 0.3553, 0.1632], ["Ti", 0.7976, 0.2261, 0.4439], ["Ti", 0.6614, 0.027, 0.6854], ["O", 0.8884, 0.594, 0.5943], ["O", 0.2152, 0.9542, 0.1072], ["O", 0.8144, 0.4302, 0.9756], ["O", 0.2639, 0.4991, 0.1015], ["O", 0.7405, 0.7904, 0.6422], ["O", 0.735, 0.0129, 0.243], ["Ti", 0.6982, 0.5021, 0.4105], ["Ti", 0.3208, 0.1316, 0.3513], ["O", 0.2838, 0.021, 0.8953], ["O", 0.602, 0.9353, 0.801], ["O", 0.4015, 0.0292, 0.4444], ["O", 0.6376, 0.3797, 0.8159], ["O", 0.8341, 0.7869, 0.161], ["O", 0.6915, 0.2266, 0.3266], ["Ti", 0.8899, 0.9809, 0.9106], ["O", 0.5046, 0.6406, 0.2067], ["O", 0.5932, 0.6127, 0.7818], ["Ti", 0.1511, 0.5617, 0.0004], ["O", 0.244, 0.8343, 0.4991], ["Ti", 0.2145, 0.3091, 0.8238], ["O", 0.2389, 0.6364, 0.3464], ["O", 0.8057, 0.5992, 0.8421], ["O", 0.9301, 0.4061, 0.7249], ["O", 0.0397, 0.0369, 0.8599], ["O", 0.3609, 0.954, 0.6956], ["Ti", 0.4004, 0.91, 0.5373], ["Ti", 0.4277, 0.3466, 0.4551], ["Ti", 0.8406, 0.5048, 0.1468], ["Ti", 0.4553, 0.5105, 0.1165], ["O", 0.1535, 0.8361, 0.7754], ["Ta", 0.6574, 0.7221, 0.2044], ["O", 0.3718, 0.5005, 0.4859], ["O", 0.9665, 0.5959, 0.0183], ["O", 0.6384, 0.176, 0.123], ["O", 0.5337, 0.3267, 0.5769], ["O", 0.1823, 0.179, 0.7248], ["O", 0.98, 0.193, 0.5637], ["Ti", 0.3153, 0.0728, 0.0615], ["O", 0.1504, 0.6284, 0.586], ["Ti", 0.4329, 0.6548, 0.8309], ["N", 0.4638, 0.7524, 0.4819], ["O", 0.5557, 0.1422, 0.7391]]}, "run_times": ["r²SCAN and HSE06 on the channel's crystal in our DFT code (4 atoms): 11 s on 16 vCPUs (Intel Xeon).", "melt and quench of the insulator on the channel with PET-MAD, 10 runs (286 atoms): 1,204 to 2,540 s each on 16 vCPUs (AMD EPYC, Intel Xeon).", "r²SCAN relaxation of the stack in our DFT code, 10 runs (376 atoms): 294 to 1,005 s each on 16 vCPUs (AMD EPYC, Intel Xeon).", "melt, quench and vibrations of the glass with PET-MAD, on its energy's gradient, 6 runs (106 atoms): 3,143 to 3,924 s each on 4 vCPUs (AMD EPYC).", "r²SCAN relaxation of the glass in our DFT code, 6 runs (106 atoms): 143 to 708 s each on 16 vCPUs (AMD EPYC, Intel Xeon).", "levels of the glass in our DFT code, once with HSE06 and twice with dielectric-dependent PBE0, 6 runs (106 atoms): 337 to 594 s each on 16 vCPUs (AMD EPYC)."]}